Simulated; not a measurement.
{"formula": "Pb6PoSe5", "space_group": "C2/m", "property": "orbital make-up of the electronic states", "method": {"name": "r²SCAN+rVV10, with Löwdin's projections of the states", "program": "our DFT code", "known_error": "In our tests on 61 crystals, our DFT code and VASP agreed within 0.05 eV on a centre and 1 point on a share nine times in ten, but another choice of orbitals often changes a share by 10 to 60% of itself, and typically moves a centre by 0.1 eV, or by 0.3 for an early metal's d and 0.7 for a metal's p."}, "notes": ["Our DFT code projects the states on free atoms' orbitals, made orthogonal by Löwdin's method, and our own script averages over energy, so counts and shares are approximate.", "A shell's centre is the mean energy of the middle 80% of its filled states, over all its element's atoms, and its marks are the means around their 10% and 90% points. Its count includes its share of the bonds, so a formally empty shell has one too.", "Energies are from the valence-band top, and states are counted down to −17 eV. A shell may have gaps between its marks, so its centre is a mean and needn't be a level. Weight in a distant band can pull a mark far out, and the centre too.", "The shares of the highest filled and the lowest empty state are means over any states that are degenerate with them. Those within 0.3 eV can differ, since a flatter band nearby can outweigh that state.", "The rest of the states lies in shells that aren't named, such as most elements' outer s, or in no orbital, as between the atoms.", "These states are calculated without spin–orbit coupling, which would split Pb 6p, Po 6p and Se 4p, and could mix or swap the make-up of the band edges.", "The remaining notes are on the crystal's structure and ground state.", "Nearly all the compounds of Po from which the hull is built are copies of like elements' compounds, so a missing competing phase is likelier than usual.", "Without spin–orbit coupling, the gap in r²SCAN+rVV10 of a compound of Pb, Bi or Po can be far wider than the real one, as it is in PbTe and Bi₂Te₃.", "With spin–orbit coupling a gap in r²SCAN+rVV10 is usually too narrow, so it needn't be nearer the real one than the gap without."], "structure": {"cell": {"a": 7.621, "b": 13.224, "c": 7.62, "beta": 109.55}, "sites": [["Pb", "4i", 0.2612, 0, 0.7416], ["Pb", "8j", 0.2402, 0.3261, 0.7438], ["Po", "2a", 0, 0, 0], ["Se", "2d", 0, 0.5, 0.5], ["Se", "4g", 0, 0.3314, 0], ["Se", "4h", 0, 0.1608, 0.5]], "relaxed_in": "r²SCAN+rVV10", "starting_structure": "a guess, made by putting other elements into another crystal's structure, with its cell estimated from like compounds, by learned potentials and a fit to DFT's volumes"}, "values": {"filled_shells": {"Pb 6s": {"electrons_per_atom": 1.9, "centre_eV": -7.69, "lower_mark_eV": -9.5, "upper_mark_eV": -2.0}, "Pb 6p": {"electrons_per_atom": 1.6, "centre_eV": null, "lower_mark_eV": null, "upper_mark_eV": -1.5}, "Po 6p": {"electrons_per_atom": 4.3, "centre_eV": -2.02, "lower_mark_eV": -5.8, "upper_mark_eV": -0.6}, "Se 4p": {"electrons_per_atom": 4.6, "centre_eV": -2.49, "lower_mark_eV": -5.5, "upper_mark_eV": -1.0}}, "shares_within_0.3_eV_of_the_valence_band_top_percent": {"Se 4p": 45, "Pb 6s": 22, "Po 6p": 21, "Pb 6p": 9, "the rest": 2}, "shares_within_0.3_eV_of_the_conduction_band_bottom_percent": {"Pb 6p": 71, "Se 4p": 5, "Pb 6s": 1, "Po 6p": 1, "the rest": 20}, "shares_of_the_highest_filled_state_percent": {"Se 4p": 46, "Pb 6s": 26, "Po 6p": 25, "Pb 6p": 1, "the rest": 2}, "shares_of_the_lowest_empty_state_percent": {"Pb 6p": 77, "the rest": 23}}, "ground_state": {"method": "r²SCAN+rVV10", "program": "our DFT code", "energy_above_hull_meV_per_atom": 19, "magnetic_order": "none"}, "notes_on_the_results": {"notes": ["Part of Pb 6p lies far down, among the s bands, which pull its lower mark down to −12.0 eV, and can pull its centre too, which comes out at −3.83 eV, so neither is given as a value."]}, "run_times": {"this_property": ["Our DFT code, r²SCAN+rVV10 single point with density of states (12 atoms, 100 k-points, 648-point k-mesh for the density of states): 51 s on 16 vCPUs (Intel Xeon)."]}}